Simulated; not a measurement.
{"material": "amorphous Hf₅₉Ti₄₁ oxide", "nominal_atomic_percent": {"Hf": 19.67, "O": 66.67, "Ti": 13.67}, "how_its_cells_were_made": "The learned potential PET-MAD-S 1.6 cooled 6 melts of about 102 atoms (starting temperature 4100 to 4400 K) at 89 to 97 K/ps, with its pressure corrected to DFT's, to 45% of their starting temperature, and then to 300 K in a few ps. VASP, in r²SCAN+rVV10 without spin, then relaxed each glass's atoms and volume at 0 K. Springs kept the hot anions from pairing. So fast a quench leaves more disorder than a real glass has, and the composition may really crystallise or unmix.", "cells": 6, "density": {"method": "The volume that VASP's r²SCAN+rVV10 gave after the learned potential's quench.", "known_error": "It was 4% from the measured density (root mean square) in 45 oxide glasses and dense films.", "g_per_cm3": 7.32}, "thermal_conductivity": {"method": "Calculated by the harmonic theory of Allen and Feldman, in r²SCAN+rVV10 without spin, by our plane-wave PAW DFT code. That relaxed each cell's atoms again at its volume, to 0.003 eV/Å, and found its force constants by perturbation theory, at 500 eV and Γ. They were interpolated to 4×4×4 wavevectors, with the long-ranged forces of the Born charges. A mode's diffusivity sums its couplings to the others by the heat flux, and we gave that sum's delta function a Gaussian's standard deviation of 1.1 to 1.2 meV, which is four spacings of the lower half of the modes. The modes have Bose–Einstein statistics, and the structure is frozen at every temperature. Anharmonicity, the long free paths of sound waves, any electrons' heat and a film's interfaces are left out.", "known_error": "It usually reads low, and it failed its check on films. For about 55 bulk oxide glasses at room temperature, it gave a median 0.8 of the measured value, and 0.65 to 1.1 for eight in ten. About a quarter of those were measured as diffusivities, which we multiplied by our own heat capacities. For 19 oxide and nitride films the median was 0.8 too, but that range was 0.5 to 1.6, and it predicted the changes between one laboratory's films no better than assuming none. In–Zn and In–Ga–Zn oxides read 0.45 to 0.75, and no oxide of Hf or Zr could be checked. Other temperatures are nearly unchecked, and the cold values can be much lower still, as Si₃N₄'s was at 100 K.", "numerical_tests": "In tests on three to fourteen oxide cells each, other k-points, a higher cutoff or HSE06 moved the value at 300 K by under 2%. Twice the atoms moved Al₂O₃'s by 2%, and SiO₂'s by −1 ± 8%. VASP's force constants, with our own sum, agreed within 3% in two cells.", "at_300_k_w_per_m_k": 0.894, "its_standard_error_over_the_cells": 0.02, "by_cell_at_300_k_w_per_m_k": {"1": 0.872, "2": 0.841, "3": 0.919, "4": 0.897, "5": 0.949, "6": 0.885}, "thermal_diffusivity_at_300_k_mm2_per_s": 0.345, "by_temperature_w_per_m_k": {"100 K": 0.402, "150 K": 0.58, "200 K": 0.718, "250 K": 0.82, "300 K": 0.894, "400 K": 0.988, "500 K": 1.04, "600 K": 1.07}}, "minimum_thermal_conductivity": {"method": "Cahill and Pohl's formula, for comparison, with the speeds of sound from Voigt's averages of VASP's r²SCAN+rVV10 elastic constants. For those a learned potential proposed how the ions follow a strain.", "known_error": "For about 75 oxides and nitrides, the value at 300 K was a median 1.0 times the measured one, and 0.7 to 1.6 for eight in ten. Such cells' Young's moduli average about a fifth under the measured ones, so the speeds are probably a tenth low.", "longitudinal_and_transverse_speeds_km_per_s": [5.23, 2.7], "at_300_k_w_per_m_k": 1.0, "at_high_temperature_w_per_m_k": 1.1}, "thermodynamics": {"method": "Our harmonic sums over the same r²SCAN+rVV10 modes of our DFT code, at constant volume.", "known_error": "They weren't checked against measurements. They leave out anharmonicity, expansion, the glass transition and the configurational entropy.", "heat_capacity_j_per_g_k": {"100 K": 0.139, "150 K": 0.214, "200 K": 0.275, "250 K": 0.32, "300 K": 0.354, "400 K": 0.397, "500 K": 0.422, "600 K": 0.437}, "vibrational_entropy_at_300_k_j_per_k_and_mole_of_atoms": 18.9, "zero_point_energy_mev_per_atom": 70.9}, "vibrations": {"method": "Our sums over the same harmonic r²SCAN+rVV10 modes and Allen–Feldman diffusivities of our DFT code, with the cells pooled. A participation ratio is 1 where all atoms share a mode's energy equally.", "known_error": "They weren't checked against measurements. In four cells of various glasses, VASP's wavenumbers agreed within about 5 cm⁻¹ (root mean square). So small a cell describes the lowest band poorly, and overstates a localised mode's participation ratio.", "columns": ["per cent of the modes", "their mean diffusivity in mm²/s", "per cent of the conductivity at 300 K", "their mean participation ratio at Γ", "per cent of the infrared intensity at Γ, by the Born charges of every cell"], "by_wavenumber_per_cm": {"0 to 50": [1.5, 0.928, 5.6, 0.15, 0.1], "50 to 100": [6.8, 0.473, 12.3, 0.2, 0.7], "100 to 150": [8.7, 0.372, 12.2, 0.24, 1.2], "150 to 200": [8.2, 0.339, 10.2, 0.35, 3.2], "200 to 250": [7.8, 0.298, 8.2, 0.39, 6.3], "250 to 300": [7.9, 0.318, 8.5, 0.41, 9.5], "300 to 350": [8.0, 0.326, 8.3, 0.41, 11.8], "350 to 400": [7.5, 0.322, 7.2, 0.39, 11.2], "400 to 450": [7.4, 0.315, 6.5, 0.38, 12.0], "450 to 500": [6.8, 0.303, 5.3, 0.36, 10.4], "500 to 550": [6.1, 0.284, 4.1, 0.32, 8.3], "550 to 600": [5.6, 0.284, 3.4, 0.31, 8.1], "600 to 650": [4.5, 0.305, 2.7, 0.31, 5.7], "650 to 700": [3.3, 0.305, 1.7, 0.3, 3.7], "700 to 750": [3.1, 0.332, 1.6, 0.29, 2.3], "750 to 800": [3.3, 0.289, 1.3, 0.23, 2.2], "800 to 850": [2.2, 0.207, 0.6, 0.15, 1.3], "850 to 900": [1.2, 0.166, 0.2, 0.09, 1.5], "900 to 950": [0.3, 0.116, 0.0, 0.04, 0.5]}}, "dielectric_response": {"method": "Perturbation theory in r²SCAN+rVV10 by our DFT code, on a shifted 2×2×2 mesh, with the ions' part from the harmonic modes at Γ. One soft mode can dominate that part in a cell, so these are medians over every cell.", "known_error": "These weren't themselves checked against measurements. In 356 oxide cells both constants were a median 2% above those of a method in VASP, whose static constant erred by about 25% against measured oxides. That one was 1.6 to 1.8 times too high for five of nine films with much La or Zr, and only 0.4 to 0.6 of the four highest measured constants, those of Nb₂O₅, SrTa₂O₆, LaLuO₃ and a bismuth borate.", "electronic_dielectric_constant": 4.86, "static_dielectric_constant": 23.5, "mean_born_charges_e": {"Hf": 5.22, "O": -2.55, "Ti": 4.89}}, "run_times": ["r²SCAN+rVV10 relaxation, perturbation theory with a field and Allen–Feldman sums in our DFT code, 6 runs (99 to 102 atoms): 694 to 848 s each on 16 vCPUs (AMD EPYC)."]}